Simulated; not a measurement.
{"formula": "Au2PdAl", "space_group": "Cmcm", "property": "optical response and colour of a metal", "method": {"name": "r²SCAN", "program": "dft", "known_error": "In our tests on 21 metals, its reflectance near 633 nm missed the measured one by 4 percentage points in the median, but by 19 to 28 in copper, TiN and AuAl₂, and in an earlier test by 38 in VN."}, "notes": ["The spectrum is that of independent particles, without local fields or spin–orbit coupling. The free electrons' damping isn't calculated, but taken as 0.1 eV. The transitions between bands are smeared by 0.1 eV, and their lifetimes, which would smooth peaks and dips, are left out.", "A reflectance is a flat surface's at normal incidence, and the colour is that of its mirror reflection in daylight. They and ε are means over polarisations. The film is free-standing and has that mean ε, and the sunlight is AM1.5G. The sphere is far smaller than the wavelength, and a value for a range is a mean over photon energy.", "r²SCAN puts the filled d bands of Au too high, so any transitions from them begin too low, in a true metal by some tenths of an eV.", "The lowest plasmon is taken as the first energy at which ε₁ rises through zero with an ε₂ under 2, or under 5 if that zero is sharp."], "values": {"unscreened_plasma_energy_of_free_electrons_eV": 6.06, "least_unscreened_plasma_energy_over_polarisations_eV": 5.82, "polarisation_of_plasmon_and_onset": "none, as they are those of the mean ε", "lowest_plasmon_eV": null, "interband_onset_eV": null, "reflectance_percent": {"450 nm": 53, "550 nm": 61, "633 nm": 66, "650 nm": 66}, "permittivity_at_633_nm": {"ε1": -9.8, "ε2": 17}, "interband_ε2": {"0.5 eV": 72, "0.75 eV": 44, "1 eV": 34, "1.25 eV": 24, "1.5 eV": 22, "2 eV": 16, "3 eV": 10, "5 eV": 6.1}, "plasmonic_quality_−ε1/ε2_at_633_nm": 0.59, "colour_CIELAB": {"L*": 82, "a*": 1, "b*": 7, "C*": 7}, "sunlight_absorbed_by_an_opaque_piece_percent": 32, "daylight_through_a_10_nm_film_percent": 29, "width_of_hyperbolic_range_eV": 0.0, "absorption_of_a_small_sphere_in_water_um2_per_um3": {"400 to 700 nm": 21, "700 to 1350 nm": 4.5}, "mean_interband_ε2_from_800_to_2500_nm": 37}, "structure": {"cell": {"a": 3.013, "b": 11.323, "c": 7.594}, "sites": [["Au", "8f", 0, 0.1241, 0.058], ["Pd", "4c", 0, 0.4441, 0.25], ["Al", "4c", 0, 0.7659, 0.25]], "relaxed_in": "r²SCAN", "starting_structure": "a calculated one from the Alexandria database"}, "ground_state": {"method": "r²SCAN", "program": "dft", "energy_above_hull_meV_per_atom": 67, "magnetic_order": "none"}, "notes_on_the_results": {"notes": ["The free electrons' plasma energy is 6.06 eV (6.0 along a, 5.8 along b and 6.4 along c). The mean ε₁ first rises through zero at 8.46 eV, but with an ε₂ of 3.4 that is too damped to count as a plasmon. With such a loss a zero counts only if its width is under a fifth of its energy, and this one's width is more than that energy. The mean ε has no plasmon up to 24 eV.", "The mean ε₂ of the transitions between bands is already over 1 at 0.3 eV, the lowest energy that is looked at, so no onset is given.", "At 633 nm, by axis, ε is −13 + 17i along a, −11 + 12i along b and −5.2 + 20i along c. Depending on the polarisation, it reflects 70% along a, 68% along b and 59% along c, a contrast of 10 points by the unrounded values.", "The absorption of a small sphere of it in water has no strong, clear peak between 0.5 and 5 eV, but rises to 70 μm² per μm³ by 5 eV. The sphere's plasmon needs ε₁ near −3.5 and a small ε₂.", "From 4.74 eV to 5.12 eV, ε₁ is negative for one polarisation and positive for another, and that is the widest of several such stretches. But to count as hyperbolic it has to be larger in size than ε₂ in both, and no such range is 0.05 eV wide. Within that stretch it comes nearest at 4.84 eV, where ε is −0.23 + 5.9i along a, −1.5 + 6.0i along b and 0.33 + 6.1i along c.", "The remaining notes are on the crystal's structure and ground state.", "The crystal's relaxation began in space group P2_1/m with 8 atoms in the primitive cell, and ended within 0.03 Å of the higher symmetry of space group Cmcm.", "Another structure of this formula, one from Alexandria in space group Fmmm, lies 30 meV per atom below the crystal."]}, "run_times": {"this_property": ["r²SCAN single point with independent-particle optics (8 atoms, 450 k-points, 225-point k-mesh for the optics, 111 bands, k·p interpolation between the k-points): 2.5 min on 4 vCPUs (Intel Xeon)."]}}